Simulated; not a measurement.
{"formula": "Pb(XeF2)3(PF6)2", "space_group": "C2/m", "property": "Bader charges", "method": {"name": "r²SCAN+rVV10, with Bader's analysis of the density", "program": "our DFT code", "known_error": "In our tests on over 100 crystals, our DFT code's and VASP's mean charges of an element differed by 0.01 e in the median, and by about 0.3 e at most, in perchlorates, where our DFT code's match a calculation with all the electrons."}, "notes": ["Sites are numbered by element in the order of the structure's list, and are given only where an element's atoms differ by 0.05 e or more.", "A Bader charge is not an oxidation state: in a salt it's usually smaller, and in an alloy it also counts how the atoms share the space.", "Our own script averages the atoms' charges, and gives any maximum of the density on a bond between two like atoms of a non-metal or metalloid to those atoms.", "The values leave out spin–orbit coupling.", "The remaining notes are on the crystal's structure and ground state.", "Without spin–orbit coupling, the gap in r²SCAN+rVV10 of a halide of Tl or Pb is typically about 10% too narrow.", "With spin–orbit coupling a gap in r²SCAN+rVV10 is usually too narrow, so it needn't be nearer the real one than the gap without."], "caution": "The crystal's structure or ground state is in some doubt; see the notes after the results.", "structure": {"cell": {"a": 12.204, "b": 11.957, "c": 10.557, "beta": 99.57}, "sites": [["Pb", "4i", 0.2148, 0, 0.7191], ["P", "4e", 0.25, 0.25, 0], ["P", "4i", 0.2974, 0, 0.4022], ["Xe", "2a", 0, 0, 0], ["Xe", "2b", 0, 0.5, 0], ["Xe", "8j", 0.0563, 0.2383, 0.334], ["F", "4i", 0.0333, 0, 0.8187], ["F", "4i", 0.1842, 0, 0.475], ["F", "4i", 0.2153, 0, 0.2673], ["F", "4i", 0.3717, 0, 0.5463], ["F", "4i", 0.4052, 0, 0.3364], ["F", "4i", 0.4198, 0, 0.8174], ["F", "8j", 0.078, 0.1509, 0.6308], ["F", "8j", 0.1343, 0.2383, 0.0537], ["F", "8j", 0.1843, 0.3017, 0.8695], ["F", "8j", 0.1931, 0.321, 0.3064], ["F", "8j", 0.2037, 0.3657, 0.5931], ["F", "8j", 0.2329, 0.1233, 0.9382]], "relaxed_in": "r²SCAN+rVV10", "starting_structure": "a measured one from the Crystallography Open Database"}, "values": {"mean_charges_e": {"Pb": 1.74, "P": 3.99, "Xe": 1.29, "F": -0.75}, "charges_of_unlike_sites_e": {"F1": -0.62, "F2": -0.81, "F3": -0.82, "F4": -0.82, "F5": -0.82, "F6": -0.62, "F7": -0.63, "F8": -0.83, "F9": -0.82, "F10": -0.61, "F11": -0.82, "F12": -0.83}, "mean_basin_volumes_Å3": {"Pb": 18.7, "P": 2.2, "Xe": 32.2, "F": 14.3}}, "ground_state": {"method": "r²SCAN+rVV10", "program": "our DFT code", "energy_above_hull_meV_per_atom": 0, "magnetic_order": "none"}, "notes_on_the_results": {"notes": ["The remaining notes are on the crystal's structure and ground state.", "The ground state's band edges weren't searched for again with spin–orbit coupling, so its gap with that may be too wide."]}, "run_times": {"this_property": ["Our DFT code, r²SCAN+rVV10 single point with Bader charges (48 atoms, 60 k-points): 54 s on 16 vCPUs (AMD EPYC)."]}}